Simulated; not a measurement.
{"formula": "SrTa2N4", "space_group": "Cmcm", "property": "dielectric response", "method": {"name": "r²SCAN perturbation theory, at 0 K", "program": "dft", "known_error": "In our tests against measurements, in r²SCAN, electronic permittivities over 5, in transition metals' compounds, were typically 16% too high (12 crystals)."}, "notes": ["In our tests on crystals that have gaps under 1.5 eV and no Pb or Bi, the electronic permittivity was up to 40% off.", "The indices and the reflectance, at normal incidence, hold well below the gap and above the vibrations, and the polarisability is by Clausius and Mossotti's relation. A single permittivity is a mean over directions, and the single index and the reflectance follow from the mean electronic permittivity. The principal indices are listed lowest first, and the birefringence is their spread.", "Tensors have x along a and y in the plane of a and b, and a Born tensor is that of the atom at its site's listed position, with a row for each direction of the field. An element's sites are numbered in the structure's order.", "The listed frequencies are harmonic, at Γ and transverse, with each degenerate set given once, and a negative one is imaginary. Stability away from Γ wasn't calculated.", "The values leave out spin–orbit coupling."], "caution": "Some of these results are doubtful; see the notes after them.", "structure": {"cell": {"a": 3.131, "b": 10.521, "c": 10.651}, "sites": [["Sr", "4c", 0, 0.1102, 0.25], ["Ta", "8f", 0, 0.3648, 0.074], ["N", "4a", 0, 0, 0], ["N", "4c", 0, 0.4245, 0.25], ["N", "8f", 0, 0.2547, 0.6038]], "relaxed_in": "r²SCAN", "starting_structure": "a calculated one from the Alexandria database"}, "values": {"static_permittivity": null, "electronic_permittivity": 10.3, "ionic_permittivity": null, "refractive_index": 3.21, "principal_refractive_indices": [2.914, 3.145, 3.534], "birefringence": 0.62, "reflectance_below_the_gap": 0.275, "electronic_polarisability_Å3_per_formula_unit": 15.8, "static_permittivity_tensor": null, "electronic_permittivity_tensor": [[12.5, 0, 0], [0, 8.49, 0], [0, 0, 9.89]], "born_charges_e": [{"site": "Sr", "mean": 2.52, "tensor": [[2.15, 0, 0], [0, 3.19, 0], [0, 0, 2.21]]}, {"site": "Ta", "mean": 7.33, "tensor": [[9.16, 0, 0], [0, 5.37, 0.75], [0, 1.64, 7.47]]}, {"site": "N1", "mean": -4.37, "tensor": [[-6.26, 0, 0], [0, -3.99, 1.22], [0, 1.48, -2.87]]}, {"site": "N2", "mean": -4.45, "tensor": [[-2.09, 0, 0], [0, -2.85, 0], [0, 0, -8.4]]}, {"site": "N3", "mean": -4.18, "tensor": [[-6.05, 0, 0], [0, -3.55, 0.32], [0, 1.04, -2.94]]}], "infrared_active_frequencies_cm-1": [-198, 87, 161, 162, 176, 207, 218, 341, 363, 388, 390, 421, 510, 511, 569, 582, 713, 801], "permittivity_that_each_adds": null, "other_optical_frequencies_cm-1": [-153, -40, -33, 113, 130, 133, 134, 166, 185, 222, 250, 389, 473, 492, 521, 554, 587, 597, 603, 625, 866], "highest_polar_longitudinal_frequency_cm-1": 879}, "ground_state": {"method": "r²SCAN", "program": "dft", "energy_above_hull_meV_per_atom": 3, "magnetic_order": "none"}, "notes_on_the_results": {"notes": ["The least direct gap is only 0.90 eV in r²SCAN, whose gaps are usually too narrow, so the electronic permittivity and the figures that grow with it may be too large. In our tests r²SCAN's ε∞ was 7% above measurement in GaAs, but 29% in Cu₂O, whose band edge has d states.", "The static permittivity is too unsure to count as a result. A vibration at Γ is imaginary, at 198i cm⁻¹, so in r²SCAN the crystal would distort, unless zero-point motion or heat holds it. The ions' response holds only at a minimum. Moving the atoms along the vibration at 198i cm⁻¹ would lower the space group to Ama2. From the electrons and the real vibrations alone, the static permittivity would be 34.4 along a, 27.7 along b and 83.1 along c, with a mean of 48.4. That leaves out a polar vibration that came out imaginary or at zero, so a real crystal's value may be far higher for a field along that vibration's dipole.", "The lowest optical vibration's kinetic energy is 76% N and 18% Ta, and the highest one's 97% N.", "By site, the lowest vibration's kinetic energy is 53% N1, 20% N3 and 18% Ta.", "The structure's symmetry forbids piezoelectricity.", "The remaining notes are on the crystal's structure and ground state.", "At its size, the gap in r²SCAN is typically 20 to 40% too narrow, by our tests, and can be under half the real one."]}, "run_times": {"this_property": ["r²SCAN DFPT Γ-point phonons, permittivity and Born charges with their ground state (14 atoms, 180 k-points, further k-points of its own for the field's response): 69 s on 16 vCPUs (AMD EPYC)."]}}